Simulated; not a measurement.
{"formula": "Ag2CdSiTeSe3", "space_group": "Cm", "property": "point defect", "of": {"defect": "Se vacancy", "site": ["Se", "2a", 0.8543, 0, 0.7006]}, "method": {"name": "r²SCAN+rVV10 supercell at one k-point, searched from several starting structures in PBEsol, corrected for its size, and set against HSE06's band edges", "program": "VASP 6.6.1, with our DFT code for the band edges and the permittivity, and pydefect 0.10.1 for the correction", "known_error": "Seven anion vacancies' levels were 0.6 eV from measured ones on average; formation energies were 0.5 eV off for Schottky and Frenkel pairs, nearly all in halides, and a like calculation of neutral oxygen vacancies was 0.8 eV off."}, "notes": ["Charges from +2 to −4 were calculated, in a supercell of 48 atoms whose images lie 11.1 Å apart. There, at one mean-value k-point, away from Γ, VASP relaxed 25 defect structures with PBEsol, and then, with r²SCAN+rVV10, the best at each charge that the defect held. A relaxation stops, often at its first step in the second functional, once it is predicted to gain under 4 meV more in the first or 8 meV in the second, and that gain is counted. One that runs out of steps may have up to 50 meV left. The size correction (after Kumagai and Oba) uses a static permittivity of 9.7 to 11.2 by axis. Of two sites it is on the one that is lowest at a charge of +2, by 0.07 eV in PBEsol. Its other charges were started only there, and on another site its levels may differ.", "The remaining notes are on the crystal's structure and ground state.", "r²SCAN+rVV10 puts Cu's and Ag's filled d levels too high, so such a compound's gap is typically 0.6 to 1.1 eV too narrow, and can close."], "caution": "Some of these results are doubtful; see the notes after them.", "structure": {"cell": {"a": 8.453, "b": 8.272, "c": 7.328, "beta": 124.04}, "sites": [["Ag", "4b", 0, 0.2284, 0], ["Cd", "2a", 0.4725, 0, 0.4823], ["Si", "2a", 0.965, 0, 0.4795], ["Te", "2a", 0.3234, 0, 0.7419], ["Se", "2a", 0.8543, 0, 0.7006], ["Se", "4b", 0.3675, 0.2787, 0.2518]], "relaxed_in": "r²SCAN+rVV10", "starting_structure": "a calculated one from the Open Quantum Materials Database"}, "values": {"host_band_gap_eV": 1.21, "stable_charges": [0, -1], "transition_levels": [{"charges": "0/-1", "above_valence_band_eV": 1.02, "below_conduction_band_eV": 0.19}], "formation_energy_with_fermi_level_at_valence_band_top_eV": {"+2": 1.37, "+1": 1.91, "0": 1.3, "-1": 2.32, "-2": 3.74, "-3": 5.46}, "formation_energy_with_fermi_level_in_mid_gap_eV": 1.3, "growth_for_these_energies": {"favours_the_defect": "most", "chemical_potentials_from_elements_at_0_K_eV": {"Se": -0.71}, "in_equilibrium_with": ["the phases into which the crystal would decompose, in its place", "elemental Ag", "solid Ag₂Te from the Materials Project", "solid SiSe₂ (structure by analogy)", "solid Cd₄SiSe₆ from the Materials Project", "solid CdTe from the Materials Project"]}, "opposite_growth": {"chemical_potentials_from_elements_at_0_K_eV": {"Se": -0.24}, "in_equilibrium_with": ["the phases into which the crystal would decompose, in its place", "elemental Te", "solid Ag₂Te from the Materials Project", "solid SiSe₂ (structure by analogy)", "solid Ag₈SiSe₆ from Alexandria"], "adds_to_formation_energy_eV": 0.47}, "unpaired_electrons": {"0": 0, "-1": 1}, "capture_of_a_carrier": {"charge_before": -1, "captures": "hole", "zero_phonon_line_eV": 1.02, "relaxation_energy_eV": 0.17, "mean_phonon_energy_meV": 26, "huang_rhys_factor": null, "classical_barrier_to_nonradiative_capture_eV": 1.03, "emission_peak_if_radiative_eV": 0.84, "emission_width_at_300_K_eV": 0.23}}, "ground_state": {"method": "r²SCAN+rVV10", "program": "our DFT code", "energy_above_hull_meV_per_atom": 62, "magnetic_order": "none"}, "notes_on_the_results": {"notes": ["Aligned by the mean electrostatic potential, HSE06's valence-band top lies 0.34 eV below r²SCAN+rVV10's, and its conduction-band bottom 0.22 eV above r²SCAN+rVV10's, whose gap is 0.65 eV with the supercell's settings. These values leave out spin–orbit coupling, which hardly changes the ground state's gap. Unless it is said below, a deep level stays put while those edges move, so its depth changes by that edge's shift.", "No positive state was found to be stable in the gap (though the crossing (+2/0) lies only 0.03 eV inside the valence band).", "At a charge of 0, one Ag atom nearby moves 3.2 Å, into the empty site, and then has 1 Si at 2.49 Å, 2 Ag at 2.74 to 3.01 Å, 2 Se at 2.75 to 2.92 Å, 1 Cd at 2.85 Å and 1 Te at 2.91 Å, while one other Ag atom moves 3.1 Å. At a charge of −1, with one unpaired electron and 52% of the atoms' spin on one Cd, one Si and two Ag, one Ag atom nearby moves 2.0 Å towards the site, and then has 1 Si at 2.55 Å, 1 Ag at 2.63 Å, 1 Te at 2.71 Å and 1 Cd at 2.84 Å, while one other Ag atom moves 1.9 Å towards the site.", "At a charge of +2 it or the atoms near it can rearrange, but the best such structure that was found misses being stable by 0.07 eV where it comes nearest: one Si atom nearby moves 1.0 Å away from the site, and then has 2 Se at 2.22 Å, 1 Te at 2.47 Å and 1 Ag at 2.71 Å.", "These energies put the crystal 62 meV per atom above its competing phases of other formulas, so it is taken as level with them, which narrows the chemical potentials' range or fixes them.", "At a charge of −1 the defect can capture a hole from the valence-band top, which frees 1.02 eV. The atoms then move, by 21.3 amu^½ Å in mass-weighted distance, and give 0.17 eV to phonons, so the emission peaks at 0.84 eV. Of that relaxation, 0.06 eV is the correction for the cell's size, mostly for the ions' polarisation beyond it. The motion and its forces are only those within the cell. By the forces that set off that motion, the phonons' mean energy is 26 meV, and so the Huang–Rhys factor is 6.8. That makes the band 0.16 eV wide at half its height in the cold, and 0.23 eV at 300 K. The two states' parabolas cross 1.0 eV up, which is the classical barrier to capture without light. Any error in HSE06's gap passes into these energies. Stiff modes rule the phonons' mean energy, and far softer ones the atoms' motion, so that Huang–Rhys factor can't be trusted. In our tests in GaN, this method's emission peaks were 0.15 to 0.9 eV too low.", "These further numbers aren't settled. At a charge of +1 the search for a trapped electron found one that is bound by 0.68 eV, but only 14% of it lies on its leading atom. The distortion that traps the electron costs 0.43 eV, so that its light would peak at 0.11 eV.", "With the Fermi level at the valence-band top, the formation energy is 7.47 eV at a charge of −4. By these runs that charge is never stable, and in a larger cell the defect may not keep it.", "No growth is in equilibrium with so unstable a crystal. Its own atoms' chemical potentials are on average 0.06 eV higher than those that are used, and one element's may be many times that, which would shift the formation energies, but not the levels.", "At a charge of −2 and −3, where it isn't stable, the last carriers may be the band's own, which only so small a cell holds near the defect. The size correction reaches 1.6 eV, so the energy at a charge of −3 is less sure. The level (0/−1) lies inside r²SCAN's own conduction band, and would leave the gap if it moved with that edge to HSE06's. At a charge of 0 it has in effect become Ag on Se's site beside a vacancy of Ag. No barrier to that change was calculated, so a plain vacancy may persist, with other levels. Only the nearest neighbours are listed, so longer bonds may be left out."]}, "run_times": {"this_property": ["Our DFT code, r²SCAN single point, 2 runs (8 atoms): 11 s (45 k-points) and 22 s (180 k-points) on 4 vCPUs (AMD EPYC).", "Our DFT code, r²SCAN single point with band energies (8 atoms, 120 k-points, bands at 195 k-points): 22 s on 16 vCPUs (AMD EPYC).", "Our DFT code, r²SCAN single point with band energies, 2 runs (8 atoms, 120 k-points, bands at 15 k-points): 28 to 32 s each on 4 vCPUs (Intel Xeon).", "Our DFT code, HSE06 single point with band energies (8 atoms, 75 k-points, bands at 1 k-point): 80 s on 16 vCPUs (AMD EPYC).", "Our DFT code, r²SCAN single point with band energies (8 atoms, 100 k-points, bands at 4 k-points): 17 s on 4 vCPUs (AMD EPYC).", "Our DFT code, r²SCAN DFPT Γ-point phonons, permittivity and Born charges with their ground state (8 atoms, 180 k-points, further k-points of its own for the field's response): 2.6 min on 16 vCPUs (AMD EPYC).", "pydefect, finite-size charge corrections, 35 runs: 2 to 5 s each on 4 vCPUs, summing to 82 s.", "Its runs, timed or not, include those on the perfect crystal, and any on an element, but not those behind its hull of competing phases."]}}